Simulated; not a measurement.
{"formula": "K2Co3F8", "space_group": "C2/m", "property": "band gap", "method": {"name": "HSE06, without phonons or spin–orbit coupling", "program": "dft", "known_error": "In our tests on 44 magnetic insulators of 3d metals, HSE06 missed the measured gap, mostly an edge of absorption, by 0.7 eV on average, and was usually too wide."}, "notes": ["Excitations within a partly filled d shell can absorb light far below this gap.", "Coordinates of k are in the reciprocal axes of the conventional cell.", "The remaining notes are on the crystal's structure and ground state.", "r²SCAN+U can choose the wrong magnetic order, or give one to a crystal that really has none."], "caution": "The crystal's structure or ground state is in some doubt; see the notes after the results.", "structure": {"cell": {"a": 12.31, "b": 6.361, "c": 5.391, "beta": 108.96}, "sites": [["K", "4i", 0.2759, 0, 0.8299], ["Co", "2a", 0, 0, 0], ["Co", "4h", 0, 0.2561, 0.5], ["F", "4i", 0.0906, 0, 0.4065], ["F", "4i", 0.3988, 0, 0.5288], ["F", "8j", 0.0924, 0.2197, 0.8849]], "relaxed_in": "r²SCAN+U (U = 2.3 eV on Co)", "starting_structure": "a calculated one from the Alexandria database"}, "values": {"band_gap_eV": 4.93, "gap_type": "direct", "valence_top_at": "zone-boundary point k = (0, 0, 0.5)", "conduction_bottom_at": "zone-boundary point k = (0, 0, 0.5)", "least_direct_gap_eV": 4.93, "sizes_of_the_largest_moments_within_atomic_spheres_μB": {"Co": 2.65}}, "ground_state": {"method": "r²SCAN+U", "program": "dft", "energy_above_hull_meV_per_atom": 54, "band_gap_eV": 3.76, "magnetic_order": "ferromagnetic", "kind_of_order_is_decided_in_this_method": false}, "notes_on_the_results": {"notes": ["Both edges belong to the minority spin.", "The conduction bands are as low at the zone-boundary point k = (0.5, 0.5, 0), to within 0.01 eV.", "The remaining notes are on the crystal's structure and ground state.", "The magnetic order is undecided, since the lowest states are too close to rank with confidence."]}, "run_times": {"this_property": ["HSE06 single point with band energies (13 atoms, 30 k-points, bands at 6 k-points, spin-polarised): 47 s on 16 vCPUs (AMD EPYC)."]}}